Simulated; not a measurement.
{"formula": "Sr2AlSbS5", "space_group": "Cmc2_1", "property": "Bader charges", "method": {"name": "r²SCAN, with Bader's analysis of the density", "program": "our DFT code", "known_error": "In our tests on over 100 crystals, our DFT code's and VASP's mean charges of an element differed by 0.01 e in the median, and by about 0.3 e at most, in perchlorates, where our DFT code's match a calculation with all the electrons."}, "notes": ["Sites are numbered by element in the order of the structure's list, and are given only where an element's atoms differ by 0.05 e or more.", "A Bader charge is not an oxidation state: in a salt it's usually smaller, and in an alloy it also counts how the atoms share the space.", "Our own script averages the atoms' charges, and gives any maximum of the density on a bond between two like atoms of a non-metal or metalloid to those atoms.", "The values leave out spin–orbit coupling.", "The remaining notes are on the crystal's structure and ground state.", "The gap in r²SCAN is typically 20 to 30% too narrow, by our tests."], "values": {"mean_charges_e": {"Sr": 1.56, "Al": 2.33, "Sb": 1.28, "S": -1.34}, "charges_of_unlike_sites_e": {"S1": -1.54, "S2": -1.12, "S3": -1.33, "S4": -1.19, "S5": -1.54}, "mean_basin_volumes_Å3": {"Sr": 18.7, "Al": 5.3, "Sb": 21.3, "S": 30.7}}, "structure": {"cell": {"a": 3.947, "b": 17.549, "c": 12.576}, "sites": [["Sr", "4a", 0, 0.1116, 0], ["Sr", "4a", 0, 0.1286, 0.3516], ["Al", "4a", 0, 0.4531, 0.2649], ["Sb", "4a", 0, 0.2018, 0.6432], ["S", "4a", 0, 0.0147, 0.6783], ["S", "4a", 0, 0.2842, 0.9982], ["S", "4a", 0, 0.3272, 0.3044], ["S", "4a", 0, 0.3403, 0.6734], ["S", "4a", 0, 0.4911, 0.9226]], "relaxed_in": "r²SCAN", "starting_structure": "a calculated one from the Alexandria database"}, "ground_state": {"method": "r²SCAN", "program": "our DFT code", "energy_above_hull_meV_per_atom": 34, "magnetic_order": "none"}, "run_times": {"this_property": ["Our DFT code, r²SCAN single point with Bader charges (18 atoms, 120 k-points): 50 s on 4 vCPUs (Intel Xeon)."]}}